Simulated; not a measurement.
{"formula": "SrAg2V4O12", "space_group": "P4/nbm", "property": "electric field gradients and quadrupole couplings", "method": {"name": "r²SCAN", "program": "dft", "known_error": "In our tests on 74 crystals, 83 quadrupole couplings of various elements lay typically 10% from the measured ones, and within 25% four times in five, though small ones can be far off."}, "notes": ["The gradients are for atoms at rest. Vzz is the tensor's principal value of largest size. A coupling is the size of eQVzz/h, for the isotope's tabulated quadrupole moment Q (Stone, IAEA, INDC(NDS)-0833, 2021). A site's number counts its element's sites in the structure's order.", "The remaining notes are on the crystal's structure and ground state.", "r²SCAN puts Cu's and Ag's filled d levels too high, so such a compound's gap is typically 0.8 to 1.5 eV too narrow, and can close."], "caution": "Some of these results are doubtful; see the notes after them.", "values": {"sites": {"Ag": {"Vzz_1e21_V_per_m2": 4.18, "asymmetry": 0.29}, "Sr": {"Vzz_1e21_V_per_m2": 4.14, "asymmetry": 0.0, "isotope": "87Sr", "quadrupole_coupling_size_MHz": 30.5, "highest_NQR_line_MHz": 5.09}, "V": {"Vzz_1e21_V_per_m2": -5.02, "asymmetry": 0.33, "Vzz_axis": "at 34° to its shortest bond (to O)", "isotope": "51V", "quadrupole_coupling_size_MHz": 6.31, "highest_NQR_line_MHz": 1.34}, "O1": {"Vzz_1e21_V_per_m2": -3.52, "asymmetry": 0.73, "isotope": "17O", "quadrupole_coupling_size_MHz": 2.18, "highest_NQR_line_MHz": 0.603}, "O2": {"Vzz_1e21_V_per_m2": -3.18, "asymmetry": 0.99, "isotope": "17O", "quadrupole_coupling_size_MHz": 1.97, "highest_NQR_line_MHz": 0.521}}}, "structure": {"origin_choice": 2, "cell": {"a": 10.543, "c": 4.976}, "sites": [["Ag", "4e", 0, 0, 0], ["Sr", "2a", 0.25, 0.25, 0], ["V", "8l", 0.5332, 0.25, 0.5], ["O", "8m", 0.1336, 0.8664, 0.3458], ["O", "16n", 0.0529, 0.1796, 0.2652]], "relaxed_in": "r²SCAN", "starting_structure": "a calculated one from the Materials Project"}, "ground_state": {"method": "r²SCAN", "program": "dft", "energy_above_hull_meV_per_atom": 0, "magnetic_order": "none"}, "notes_on_the_results": {"notes": ["By Löwdin's projections, V's d orbitals hold 3.27 electrons, and dxy + dx²−y² − (dxz + dyz)/2 − dz² is −0.18, with z along the axis of Vzz. These counts move charge from anions to cations, so they compare only between sites with like neighbours, and to about 0.03 electron. A positive imbalance makes Vzz more positive, but uneven p orbitals, which aren't counted, often outweigh it.", "Where the asymmetry is near 1, Vzz's sign and axis say little."]}, "run_times": {"this_property": ["r²SCAN single point with electric field gradients (38 atoms, 72 k-points): 8 s on 16 vCPUs (AMD EPYC).", "r²SCAN single point (38 atoms, 72 k-points): 15 s on 16 vCPUs (AMD EPYC).", "Together these used 6.1 vCPU-minutes."]}}